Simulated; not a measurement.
{"formula": "Rb2SnIBr5", "space_group": "I4mm", "property": "relaxed structure and formation energy", "method": {"name": "r²SCAN+rVV10", "program": "dft"}, "notes": ["A learned potential took the relaxation's first steps, and DFT finished it. No distortion of lower symmetry was looked for, except any that an order of spins or orbitals brings, so the crystal may be unstable against one.", "The values with spin–orbit coupling rest on a further run, with no atom moved. All the others leave it out.", "The hull is built from a list of measured and predicted phases of these elements, in the same method. Most of those were relaxed by a learned potential and then loosely by DFT, which in a few left the potential's cell as it was.", "A label such as Br1 counts that element's sites, in the structure's order.", "The formation energy is relative to bcc Rb, grey Sn, solid I₂ and solid Br₂.", "Our list of phases has no other structure of this formula, so none was compared.", "The gap of a halide in r²SCAN+rVV10 is typically 25 to 35% too narrow, by our tests.", "With spin–orbit coupling a gap in r²SCAN+rVV10 is usually too narrow, so it needn't be nearer the real one than the gap without."], "structure": {"cell": {"a": 7.591, "c": 10.867}, "sites": [["Rb", "4b", 0, 0.5, 0], ["Sn", "2a", 0, 0, 0.2489], ["I", "2a", 0, 0, 0.5088], ["Br", "2a", 0, 0, 0.0078], ["Br", "8c", 0.2442, 0.2442, 0.2501]], "relaxed_in": "r²SCAN+rVV10", "before_relaxation": {"source": "a calculated one from the Alexandria database", "space_group": "I4mm", "cell": {"a": 7.89, "c": 11.164}, "sites": [["Rb", "4b", 0, 0.5, 0], ["Sn", "2a", 0, 0, 0.2471], ["I", "2a", 0, 0, 0.5041], ["Br", "2a", 0, 0, 0.0097], ["Br", "8c", 0.2383, 0.2383, 0.2476]]}}, "values": {"formation_energy_eV_per_atom": -1.325, "energy_above_hull_meV_per_atom": 10, "cohesive_energy_eV_per_atom": 2.88, "band_gap_eV": 1.11, "gap_is_direct": true, "least_direct_gap_eV": 1.11, "density_g_per_cm3": 4.33, "volume_Å3_per_atom": 34.78, "magnetic_order": "none", "formation_energy_with_spin_orbit_eV_per_atom": -1.32, "band_gap_with_spin_orbit_eV": 0.94, "least_direct_gap_with_spin_orbit_eV": 0.94, "dimensions_of_bonding": 3, "is_polar": true, "nearest_neighbours_Å": {"Sn–Br": 2.62, "Sn–I": 2.82, "Rb–Br": 3.8}, "neighbours": {"Rb": "10 Br (2 at 3.80 and 8 at 3.82 Å) and 2 I at 3.80 Å [RbBr₁₀I₂ cuboctahedron]", "Sn": "5 Br at 2.62 Å and 1 I at 2.82 Å [SnBr₅I octahedron]", "I": "1 Sn at 2.82 Å and 4 Rb at 3.80 Å", "Br1": "1 Sn at 2.62 Å and 4 Rb at 3.80 Å", "Br2": "1 Sn at 2.62 Å and 4 Rb at 3.82 Å"}, "lowest_mixture_of_other_formulas": [{"formula": "Rb2SnBr6", "space_group": "Fm-3m", "share_of_atoms": 0.833, "formation_energy_eV_per_atom": -1.399, "structure_is_from": "the Materials Project"}, {"formula": "Rb2SnI6", "space_group": "P2_1/c", "share_of_atoms": 0.167, "formation_energy_eV_per_atom": -1.016, "structure_is_from": "Alexandria"}], "energy_above_that_mixture_meV_per_atom": 10}, "notes_on_the_results": {"notes": ["No moments survive from a start with parallel spins.", "The band gap is direct, at Γ."], "on_the_method": {"known_error": "On compounds with a large volume per atom in our tests, it missed measured formation enthalpies by 0.06 eV per atom and volumes by 1.7% on average. Its competing phases and elements may have used any of our builds. Put on one zero, their energies agreed within 0.13 meV per atom in nine of ten, but about one magnetic run in fifty ended in another state."}}, "run_times": {"relaxation_and_ground_state": ["The learned potential PET-MAD, first guess at the structure, which DFT may not use (9 atoms): 13 s on 4 vCPUs (AMD EPYC).", "r²SCAN+rVV10 single point, 3 runs (9 atoms): from 15 s (3×3×3 k-mesh) to 17 s (5×5×5 k-mesh) on 4 vCPUs (Intel Xeon), summing to 49 s.", "r²SCAN+rVV10 relaxation (9 atoms, 3×3×3 k-mesh, 6 steps): 26 s on 4 vCPUs (Intel Xeon).", "r²SCAN+rVV10 single point with band energies, 2 runs (9 atoms, 3×3×3 k-mesh): 11 s (bands at 3 k-points) and 22 s (bands at 42 k-points) on 4 vCPUs (Intel Xeon).", "r²SCAN+rVV10+SOC single point with band energies, 2 runs (9 atoms, 3×3×3 k-mesh): 7 s (bands at 9 k-points) and 8 s (with a search for the band edges over many further k-points) on 16 vCPUs (Intel Xeon).", "Together these used 12 vCPU-minutes."]}}